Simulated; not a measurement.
{"formula": "C5H4MgN2O5", "space_group": "P2_1", "property": "infrared spectrum", "method": {"name": "r²SCAN+rVV10, from the harmonic vibrations at Γ and the Born charges, with the response to a field in r²SCAN", "program": "dft", "known_error": "In our tests of r²SCAN on 200 measured infrared and Raman lines of 41 crystals, half of the frequencies were within 1.6% and nine in ten within 7%, soft ones worst, but no intensity was compared with a measurement."}, "notes": ["By symmetry, the optical modes are 50A + 49B, seen in both Raman and infrared spectra.", "Only a few kinds of bond are examined in naming a mode's motion, so it may also stretch others.", "The lines are at their harmonic, transverse frequencies. Stability away from Γ wasn't calculated. Intensities are areas, averaged over directions and for a mole of the formula as it's written. A relative one has the largest as 100. Brackets give the direction of the field that is absorbed. Only the main shares of the kinetic energy are given.", "Harmonic stretches of bonds to H lie several per cent above the real ones.", "The remaining notes are on the crystal's structure and ground state.", "The gap in r²SCAN+rVV10 is typically 20 to 30% too narrow, by our tests."], "values": {"infrared_active_lines": 99, "strongest_line_cm-1": 3283, "its_intensity_km_per_mol": 1655, "total_intensity_km_per_mol": 11299, "highest_polar_longitudinal_frequency_cm-1": 3543, "lines": [{"frequency_cm-1": 76, "symmetry": "A (∥ b)", "relative_intensity": 0, "raman_active": true, "kinetic_energy": "O 53%, C 29%", "motion": "shifts C₅H₂O₄N₂ groups"}, {"frequency_cm-1": 79, "symmetry": "A (∥ b)", "relative_intensity": 0, "raman_active": true, "kinetic_energy": "O 51%, C 30%", "motion": "shifts C₅H₂O₄N₂ groups"}, {"frequency_cm-1": 114, "symmetry": "B (⊥ b)", "relative_intensity": 0, "raman_active": true, "kinetic_energy": "O 35%, N 30%, C 28%", "motion": "turns C₅H₂O₄N₂ groups"}, {"frequency_cm-1": 117, "symmetry": "A (∥ b)", "relative_intensity": 0, "raman_active": true, "kinetic_energy": "C 31%, N 31%, O 30%", "motion": "turns C₅H₂O₄N₂ groups"}, {"frequency_cm-1": 130, "symmetry": "B (⊥ b)", "relative_intensity": 0, "raman_active": true, "kinetic_energy": "O 78%"}, {"frequency_cm-1": 132, "symmetry": "A (∥ b)", "relative_intensity": 0, "raman_active": true, "kinetic_energy": "O 39%, C 28%, N 21%"}, {"frequency_cm-1": 142, "symmetry": "B (⊥ b)", "relative_intensity": 0, "raman_active": true, "kinetic_energy": "O 82%"}, {"frequency_cm-1": 153, "symmetry": "B (⊥ b)", "relative_intensity": 0, "raman_active": true, "kinetic_energy": "O 63%, C 17%, N 15%"}, {"frequency_cm-1": 156, "symmetry": "A (∥ b)", "relative_intensity": 0, "raman_active": true, "kinetic_energy": "O 81%", "motion": "shifts H₂O groups"}, {"frequency_cm-1": 169, "symmetry": "B (⊥ b)", "relative_intensity": 0, "raman_active": true, "kinetic_energy": "O 55%, C 24%, N 16%"}, {"frequency_cm-1": 194, "symmetry": "A (∥ b)", "relative_intensity": 0, "raman_active": true, "kinetic_energy": "O 72%", "motion": "bends C₅H₂O₄N₂ groups"}, {"frequency_cm-1": 195, "symmetry": "B (⊥ b)", "relative_intensity": 1, "raman_active": true, "kinetic_energy": "O 54%, C 21%"}, {"frequency_cm-1": 198, "symmetry": "A (∥ b)", "relative_intensity": 0, "raman_active": true, "kinetic_energy": "O 59%, C 17%"}, {"frequency_cm-1": 207, "symmetry": "B (⊥ b)", "relative_intensity": 0, "raman_active": true, "kinetic_energy": "O 51%, C 22%, Mg 18%"}, {"frequency_cm-1": 213, "symmetry": "A (∥ b)", "relative_intensity": 0, "raman_active": true, "kinetic_energy": "O 53%, N 25%, C 16%", "motion": "bends C₅H₂O₄N₂ groups"}, {"frequency_cm-1": 221, "symmetry": "B (⊥ b)", "relative_intensity": 0, "raman_active": true, "kinetic_energy": "N 39%, O 28%, C 24%"}, {"frequency_cm-1": 224, "symmetry": "B (⊥ b)", "relative_intensity": 0, "raman_active": true, "kinetic_energy": "C 40%, O 38%", "motion": "bends C₅H₂O₄N₂ groups"}, {"frequency_cm-1": 233, "symmetry": "A (∥ b)", "relative_intensity": 1, "raman_active": true, "kinetic_energy": "O 69%", "motion": "bends C₅H₂O₄N₂ groups"}, {"frequency_cm-1": 240, "symmetry": "A (∥ b)", "relative_intensity": 0, "raman_active": true, "kinetic_energy": "C 51%, O 37%", "motion": "bends C₅H₂O₄N₂ groups"}, {"frequency_cm-1": 241, "symmetry": "A (∥ b)", "relative_intensity": 0, "raman_active": true, "kinetic_energy": "O 67%, Mg 17%"}, {"frequency_cm-1": 250, "symmetry": "B (⊥ b)", "relative_intensity": 3, "raman_active": true, "kinetic_energy": "O 69%"}, {"frequency_cm-1": 268, "symmetry": "A (∥ b)", "relative_intensity": 0, "raman_active": true, "kinetic_energy": "O 65%, N 19%", "motion": "bends C₅H₂O₄N₂ groups"}, {"frequency_cm-1": 278, "symmetry": "B (⊥ b)", "relative_intensity": 0, "raman_active": true, "kinetic_energy": "O 66%, C 18%", "motion": "bends C₅H₂O₄N₂ groups"}, {"frequency_cm-1": 290, "symmetry": "A (∥ b)", "relative_intensity": 1, "raman_active": true, "kinetic_energy": "O 40%, C 25%, Mg 22%", "motion": "bends C₅H₂O₄N₂ groups"}, {"frequency_cm-1": 292, "symmetry": "B (⊥ b)", "relative_intensity": 5, "raman_active": true, "kinetic_energy": "O 57%, Mg 20%"}, {"frequency_cm-1": 300, "symmetry": "A (∥ b)", "relative_intensity": 1, "raman_active": true, "kinetic_energy": "O 48%, Mg 31%"}, {"frequency_cm-1": 335, "symmetry": "B (⊥ b)", "relative_intensity": 4, "raman_active": true, "kinetic_energy": "O 64%, Mg 17%", "motion": "bends C₅H₂O₄N₂ groups"}, {"frequency_cm-1": 342, "symmetry": "A (∥ b)", "relative_intensity": 0, "raman_active": true, "kinetic_energy": "Mg 66%, O 27%"}, {"frequency_cm-1": 359, "symmetry": "B (⊥ b)", "relative_intensity": 3, "raman_active": true, "kinetic_energy": "Mg 63%, O 33%", "motion": "stretches Mg–O"}, {"frequency_cm-1": 362, "symmetry": "A (∥ b)", "relative_intensity": 11, "raman_active": true, "kinetic_energy": "O 60%, Mg 33%", "motion": "stretches Mg–O"}, {"frequency_cm-1": 373, "symmetry": "B (⊥ b)", "relative_intensity": 7, "raman_active": true, "kinetic_energy": "Mg 59%, O 30%"}, {"frequency_cm-1": 418, "symmetry": "B (⊥ b)", "relative_intensity": 1, "raman_active": true, "kinetic_energy": "O 60%, C 22%", "motion": "bends C₅H₂O₄N₂ groups"}, {"frequency_cm-1": 425, "symmetry": "A (∥ b)", "relative_intensity": 0, "raman_active": true, "kinetic_energy": "O 50%, C 20%", "motion": "bends C₅H₂O₄N₂ groups"}, {"frequency_cm-1": 447, "symmetry": "B (⊥ b)", "relative_intensity": 4, "raman_active": true, "kinetic_energy": "O 52%, Mg 32%", "motion": "stretches Mg–O"}, {"frequency_cm-1": 461, "symmetry": "A (∥ b)", "relative_intensity": 0, "raman_active": true, "kinetic_energy": "O 51%, Mg 42%", "motion": "stretches Mg–O"}, {"frequency_cm-1": 466, "symmetry": "B (⊥ b)", "relative_intensity": 6, "raman_active": true, "kinetic_energy": "O 60%, Mg 18%, C 16%", "motion": "bends C₅H₂O₄N₂ groups"}, {"frequency_cm-1": 466, "symmetry": "A (∥ b)", "relative_intensity": 0, "raman_active": true, "kinetic_energy": "O 64%, C 25%", "motion": "bends C₅H₂O₄N₂ groups"}, {"frequency_cm-1": 537, "symmetry": "B (⊥ b)", "relative_intensity": 4, "raman_active": true, "kinetic_energy": "O 51%, C 25%, N 20%", "motion": "bends C₅H₂O₄N₂ groups"}, {"frequency_cm-1": 542, "symmetry": "A (∥ b)", "relative_intensity": 0, "raman_active": true, "kinetic_energy": "O 52%, C 24%, N 20%", "motion": "bends C₅H₂O₄N₂ groups"}, {"frequency_cm-1": 563, "symmetry": "B (⊥ b)", "relative_intensity": 5, "raman_active": true, "kinetic_energy": "H 94%", "motion": "turns H₂O groups"}, {"frequency_cm-1": 592, "symmetry": "B (⊥ b)", "relative_intensity": 0, "raman_active": true, "kinetic_energy": "C 40%, O 29%, N 27%", "motion": "bends C₅H₂O₄N₂ groups"}, {"frequency_cm-1": 594, "symmetry": "A (∥ b)", "relative_intensity": 0, "raman_active": true, "kinetic_energy": "C 40%, O 29%, N 27%", "motion": "bends C₅H₂O₄N₂ groups"}, {"frequency_cm-1": 598, "symmetry": "A (∥ b)", "relative_intensity": 5, "raman_active": true, "kinetic_energy": "H 93%", "motion": "turns H₂O groups"}, {"frequency_cm-1": 661, "symmetry": "A (∥ b)", "relative_intensity": 1, "raman_active": true, "kinetic_energy": "N 39%, C 31%, H 26%", "motion": "bends C₅H₂O₄N₂ groups"}, {"frequency_cm-1": 668, "symmetry": "B (⊥ b)", "relative_intensity": 6, "raman_active": true, "kinetic_energy": "N 42%, C 34%, H 21%", "motion": "bends C₅H₂O₄N₂ groups"}, {"frequency_cm-1": 677, "symmetry": "A (∥ b)", "relative_intensity": 4, "raman_active": true, "kinetic_energy": "H 72%", "motion": "turns H₂O groups"}, {"frequency_cm-1": 685, "symmetry": "B (⊥ b)", "relative_intensity": 6, "raman_active": true, "kinetic_energy": "C 41%, H 27%, N 18%", "motion": "bends C₅H₂O₄N₂ groups"}, {"frequency_cm-1": 696, "symmetry": "A (∥ b)", "relative_intensity": 0, "raman_active": true, "kinetic_energy": "C 48%, N 22%, H 18%", "motion": "bends C₅H₂O₄N₂ groups"}, {"frequency_cm-1": 723, "symmetry": "B (⊥ b)", "relative_intensity": 19, "raman_active": true, "kinetic_energy": "H 65%, C 19%", "motion": "turns H₂O groups"}, {"frequency_cm-1": 731, "symmetry": "A (∥ b)", "relative_intensity": 0, "raman_active": true, "kinetic_energy": "H 83%", "motion": "turns H₂O groups"}, {"frequency_cm-1": 753, "symmetry": "B (⊥ b)", "relative_intensity": 4, "raman_active": true, "kinetic_energy": "H 81%", "motion": "turns H₂O groups"}, {"frequency_cm-1": 798, "symmetry": "A (∥ b)", "relative_intensity": 2, "raman_active": true, "kinetic_energy": "C 78%, O 16%", "motion": "bends C₅H₂O₄N₂ groups"}, {"frequency_cm-1": 799, "symmetry": "B (⊥ b)", "relative_intensity": 2, "raman_active": true, "kinetic_energy": "C 76%, O 16%", "motion": "bends C₅H₂O₄N₂ groups"}, {"frequency_cm-1": 819, "symmetry": "B (⊥ b)", "relative_intensity": 7, "raman_active": true, "kinetic_energy": "O 45%, C 36%", "motion": "bends C₅H₂O₄N₂ groups"}, {"frequency_cm-1": 822, "symmetry": "A (∥ b)", "relative_intensity": 1, "raman_active": true, "kinetic_energy": "O 48%, C 34%", "motion": "bends C₅H₂O₄N₂ groups"}, {"frequency_cm-1": 831, "symmetry": "A (∥ b)", "relative_intensity": 0, "raman_active": true, "kinetic_energy": "C 84%", "motion": "bends C₅H₂O₄N₂ groups"}, {"frequency_cm-1": 836, "symmetry": "B (⊥ b)", "relative_intensity": 1, "raman_active": true, "kinetic_energy": "C 80%", "motion": "bends C₅H₂O₄N₂ groups"}, {"frequency_cm-1": 858, "symmetry": "A (∥ b)", "relative_intensity": 1, "raman_active": true, "kinetic_energy": "O 45%, C 28%, H 24%", "motion": "bends C₅H₂O₄N₂ groups"}, {"frequency_cm-1": 862, "symmetry": "B (⊥ b)", "relative_intensity": 3, "raman_active": true, "kinetic_energy": "O 46%, C 28%, H 24%", "motion": "bends C₅H₂O₄N₂ groups"}, {"frequency_cm-1": 870, "symmetry": "A (∥ b)", "relative_intensity": 3, "raman_active": true, "kinetic_energy": "H 50%, C 29%, O 16%", "motion": "bends C₅H₂O₄N₂ groups"}, {"frequency_cm-1": 875, "symmetry": "B (⊥ b)", "relative_intensity": 1, "raman_active": true, "kinetic_energy": "H 52%, C 30%", "motion": "bends C₅H₂O₄N₂ groups"}, {"frequency_cm-1": 915, "symmetry": "B (⊥ b)", "relative_intensity": 0, "raman_active": true, "kinetic_energy": "H 81%", "motion": "bends C₅H₂O₄N₂ groups"}, {"frequency_cm-1": 916, "symmetry": "A (∥ b)", "relative_intensity": 5, "raman_active": true, "kinetic_energy": "H 82%", "motion": "bends C₅H₂O₄N₂ groups"}, {"frequency_cm-1": 985, "symmetry": "B (⊥ b)", "relative_intensity": 2, "raman_active": true, "kinetic_energy": "N 56%, C 33%", "motion": "bends C₅H₂O₄N₂ groups"}, {"frequency_cm-1": 985, "symmetry": "A (∥ b)", "relative_intensity": 0, "raman_active": true, "kinetic_energy": "N 57%, C 33%", "motion": "bends C₅H₂O₄N₂ groups"}, {"frequency_cm-1": 1101, "symmetry": "B (⊥ b)", "relative_intensity": 5, "raman_active": true, "kinetic_energy": "C 34%, H 32%, N 19%"}, {"frequency_cm-1": 1102, "symmetry": "A (∥ b)", "relative_intensity": 0, "raman_active": true, "kinetic_energy": "C 34%, H 32%, N 19%"}, {"frequency_cm-1": 1177, "symmetry": "B (⊥ b)", "relative_intensity": 3, "raman_active": true, "kinetic_energy": "H 43%, C 28%, N 21%"}, {"frequency_cm-1": 1181, "symmetry": "A (∥ b)", "relative_intensity": 0, "raman_active": true, "kinetic_energy": "H 44%, C 28%, N 20%"}, {"frequency_cm-1": 1236, "symmetry": "A (∥ b)", "relative_intensity": 0, "raman_active": true, "kinetic_energy": "H 44%, C 33%"}, {"frequency_cm-1": 1238, "symmetry": "B (⊥ b)", "relative_intensity": 0, "raman_active": true, "kinetic_energy": "H 45%, C 32%"}, {"frequency_cm-1": 1267, "symmetry": "A (∥ b)", "relative_intensity": 0, "raman_active": true, "kinetic_energy": "C 57%, N 26%, O 15%", "motion": "stretches C–N"}, {"frequency_cm-1": 1268, "symmetry": "B (⊥ b)", "relative_intensity": 7, "raman_active": true, "kinetic_energy": "C 57%, N 25%, O 15%", "motion": "stretches C–N"}, {"frequency_cm-1": 1352, "symmetry": "B (⊥ b)", "relative_intensity": 1, "raman_active": true, "kinetic_energy": "C 48%, N 38%", "motion": "stretches C–N"}, {"frequency_cm-1": 1353, "symmetry": "A (∥ b)", "relative_intensity": 0, "raman_active": true, "kinetic_energy": "C 49%, N 39%", "motion": "stretches C–N"}, {"frequency_cm-1": 1399, "symmetry": "B (⊥ b)", "relative_intensity": 72, "raman_active": true, "kinetic_energy": "C 73%, O 20%", "motion": "stretches C–O symmetrically"}, {"frequency_cm-1": 1400, "symmetry": "A (∥ b)", "relative_intensity": 1, "raman_active": true, "kinetic_energy": "C 73%, O 20%", "motion": "stretches C–O symmetrically"}, {"frequency_cm-1": 1409, "symmetry": "B (⊥ b)", "relative_intensity": 21, "raman_active": true, "kinetic_energy": "C 68%, O 26%", "motion": "stretches C–O symmetrically"}, {"frequency_cm-1": 1411, "symmetry": "A (∥ b)", "relative_intensity": 0, "raman_active": true, "kinetic_energy": "C 66%, O 28%", "motion": "stretches C–O symmetrically"}, {"frequency_cm-1": 1463, "symmetry": "B (⊥ b)", "relative_intensity": 9, "raman_active": true, "kinetic_energy": "C 36%, N 32%, H 31%"}, {"frequency_cm-1": 1463, "symmetry": "A (∥ b)", "relative_intensity": 0, "raman_active": true, "kinetic_energy": "C 36%, N 32%, H 31%"}, {"frequency_cm-1": 1523, "symmetry": "A (∥ b)", "relative_intensity": 0, "raman_active": true, "kinetic_energy": "C 61%, N 18%, H 16%", "motion": "stretches C–N"}, {"frequency_cm-1": 1524, "symmetry": "B (⊥ b)", "relative_intensity": 25, "raman_active": true, "kinetic_energy": "C 63%, N 19%, H 16%", "motion": "stretches C–N"}, {"frequency_cm-1": 1564, "symmetry": "A (∥ b)", "relative_intensity": 14, "raman_active": true, "kinetic_energy": "C 77%, O 20%", "motion": "stretches C–O antisymmetrically"}, {"frequency_cm-1": 1576, "symmetry": "B (⊥ b)", "relative_intensity": 30, "raman_active": true, "kinetic_energy": "C 76%, O 18%", "motion": "stretches C–O antisymmetrically"}, {"frequency_cm-1": 1602, "symmetry": "A (∥ b)", "relative_intensity": 14, "raman_active": true, "kinetic_energy": "C 69%, O 27%", "motion": "stretches C–O antisymmetrically"}, {"frequency_cm-1": 1607, "symmetry": "B (⊥ b)", "relative_intensity": 20, "raman_active": true, "kinetic_energy": "C 74%"}, {"frequency_cm-1": 1611, "symmetry": "A (∥ b)", "relative_intensity": 5, "raman_active": true, "kinetic_energy": "C 76%"}, {"frequency_cm-1": 1639, "symmetry": "B (⊥ b)", "relative_intensity": 41, "raman_active": true, "kinetic_energy": "C 62%, O 25%", "motion": "stretches C–O antisymmetrically"}, {"frequency_cm-1": 1665, "symmetry": "B (⊥ b)", "relative_intensity": 0, "raman_active": true, "kinetic_energy": "H 80%", "motion": "bends H₂O groups"}, {"frequency_cm-1": 1684, "symmetry": "A (∥ b)", "relative_intensity": 0, "raman_active": true, "kinetic_energy": "H 90%", "motion": "bends H₂O groups"}, {"frequency_cm-1": 3262, "symmetry": "A (∥ b)", "relative_intensity": 0, "raman_active": true, "kinetic_energy": "H 91%", "motion": "stretches C–H"}, {"frequency_cm-1": 3262, "symmetry": "B (⊥ b)", "relative_intensity": 0, "raman_active": true, "kinetic_energy": "H 91%", "motion": "stretches C–H"}, {"frequency_cm-1": 3283, "symmetry": "B (⊥ b)", "relative_intensity": 100, "raman_active": true, "kinetic_energy": "H 92%", "motion": "stretches N–H"}, {"frequency_cm-1": 3284, "symmetry": "A (∥ b)", "relative_intensity": 0, "raman_active": true, "kinetic_energy": "H 92%", "motion": "stretches N–H"}, {"frequency_cm-1": 3413, "symmetry": "A (∥ b)", "relative_intensity": 26, "raman_active": true, "kinetic_energy": "H 94%", "motion": "stretches O–H"}, {"frequency_cm-1": 3424, "symmetry": "B (⊥ b)", "relative_intensity": 67, "raman_active": true, "kinetic_energy": "H 94%", "motion": "stretches O–H"}, {"frequency_cm-1": 3524, "symmetry": "A (∥ b)", "relative_intensity": 35, "raman_active": true, "kinetic_energy": "H 94%", "motion": "stretches O–H"}, {"frequency_cm-1": 3532, "symmetry": "B (⊥ b)", "relative_intensity": 42, "raman_active": true, "kinetic_energy": "H 94%", "motion": "stretches O–H"}]}, "structure": {"cell": {"a": 7.001, "b": 7.41, "c": 7.285, "beta": 118.68}, "sites": [["Mg", "2a", 0.21, 0.0005, 0.3425], ["C", "2a", 0.0596, 0.6748, 0.058], ["C", "2a", 0.1274, 0.2858, 0.6001], ["C", "2a", 0.1581, 0.1817, 0.9588], ["C", "2a", 0.2343, 0.2272, 0.8213], ["C", "2a", 0.5046, 0.1403, 0.1237], ["O", "2a", 0.0423, 0.8784, 0.4714], ["O", "2a", 0.0755, 0.5901, 0.9172], ["O", "2a", 0.2218, 0.2389, 0.4959], ["O", "2a", 0.2211, 0.7524, 0.2102], ["O", "2a", 0.4805, 0.4618, 0.4262], ["N", "2a", 0.3282, 0.1251, 0.1444], ["N", "2a", 0.454, 0.1976, 0.9305], ["H", "2a", 0.3299, 0.6165, 0.7572], ["H", "2a", 0.3782, 0.3796, 0.4396], ["H", "2a", 0.3976, 0.5701, 0.3582], ["H", "2a", 0.4363, 0.7191, 0.1228]], "relaxed_in": "r²SCAN+rVV10", "starting_structure": "a measured one from the Crystallography Open Database"}, "ground_state": {"method": "r²SCAN+rVV10", "program": "dft", "energy_above_hull_meV_per_atom": 123, "magnetic_order": "none"}, "notes_on_the_results": {"notes": ["The Born charges, as means over directions and each element's atoms, are 2.25 for Mg, 0.79 for C, −1.41 for O, −0.63 for N and 0.53 for H. A line's dipole needn't follow from the mean Born charges, since their principal values run from −0.92 to 3.19 for C, from −2.97 to −0.60 for O, from −1.42 to −0.03 for N and from 0.12 to 1.34 for H."]}, "run_times": {"this_property": ["r²SCAN+rVV10 finite-difference Γ-point phonons with their ground state (34 atoms, 32 k-points): 14 min on 16 vCPUs (Intel Xeon).", "r²SCAN DFPT permittivity and Born charges with their ground state (34 atoms, 32 k-points, further k-points of its own for the field's response): 17 s on 16 vCPUs (AMD EPYC).", "Together these used 3.7 vCPU-hours."]}}